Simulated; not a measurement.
{"formula": "BaTa(PO4)2", "space_group": "C2/m", "property": "refractive index and optical absorption", "method": {"name": "r²SCAN by independent particles, moved to HSE06's gap, without excitons, local fields, phonons or spin–orbit coupling", "program": "dft", "known_error": "We have no test on magnets, and in our tests on 54 other crystals with direct gaps over 1.2 eV, it missed the refractive index measured below the gap by 3% on average."}, "notes": ["Spin–orbit coupling, which is left out, may change the gap and this spectrum.", "The onsets share the error of HSE06's gap. In our one test on a magnet of a 4d or 5d metal HSE06's gap was about 2 eV wider than the measured one, and in 44 magnetic insulators of 3d metals it missed by 0.7 eV on average.", "The remaining notes are on the crystal's structure and ground state.", "The magnetic orders were compared without spin–orbit coupling, which is strong on Ta, and can change which is lowest.", "r²SCAN can choose the wrong magnetic order, or give one to a crystal that really has none."], "caution": "Some of these results are doubtful; see the notes after them.", "structure": {"cell": {"a": 8.424, "b": 5.249, "c": 7.971, "beta": 95.15}, "sites": [["Ba", "2a", 0, 0, 0], ["Ta", "2c", 0, 0, 0.5], ["P", "4i", 0.3655, 0, 0.7171], ["O", "4i", 0.2272, 0, 0.5753], ["O", "4i", 0.311, 0, 0.8924], ["O", "8j", 0.035, 0.2579, 0.3076]], "relaxed_in": "r²SCAN", "starting_structure": "a calculated one from the Alexandria database"}, "values": {"refractive_index_at_long_wavelengths": 1.72, "electronic_permittivity": 2.96, "refractive_index_at_589_nm": 1.76, "refractive_index_at_589_nm_by_polarisation": {"at 34° from c": 1.72, "at 41° from a": 1.77, "at 11° from b": 1.8}, "birefringence_at_long_wavelengths": 0.039, "birefringence_at_589_nm": 0.076, "abbe_number": null, "onset_of_direct_absorption_at_1_per_μm_eV": 3.11, "onset_above_band_gap_eV": 1.0, "onset_of_direct_absorption_at_10_per_μm_eV": 3.14, "direct_absorption_at_589_nm_per_μm": 0, "efficiency_of_an_ideal_solar_cell_0.5_μm_thick_by_direct_absorption_percent": 4.9}, "ground_state": {"method": "r²SCAN", "program": "dft", "energy_above_hull_meV_per_atom": 72, "magnetic_order": "antiferromagnetic"}, "notes_on_the_results": {"notes": ["Every transition is moved up by 1.17 eV, which makes the least direct gap 2.19 eV, as in HSE06. The band gap in HSE06 is 2.11 eV, and without phonons nothing is absorbed between the two.", "The transition across r²SCAN's least direct gap is forbidden or nearly so: its Kane energy 2|p|²/m is under 0.01 eV. No transition at that point up to 3.0 eV higher has a mean Kane energy of 1 eV.", "Direct absorption that is under 1 per μm, but can still matter in a thick piece, begins at the least direct gap of 2.19 eV.", "Some polarisation reaches 1 per μm at 2.22 eV, but from 3.30 to 4.33 eV none does, and only at 6.28 eV do they all. The first polarisation lies at 44° from a and the last at 28° from a, 46° apart. In between, the strongest absorption falls back to 0.00 per μm, at 3.42 eV.", "Up to 9 eV, the mean ε₂, smoothed by 0.1 eV, has peaks of 1.1 at 3.2 eV and 2.6 at 7.0 eV.", "The mean index rises by 0.0267 from 656 to 486 nm, for an Abbe number of 28.6, which doesn't count, since the crystal absorbs at or near those wavelengths.", "Sunlight (AM1.5G) offers 12.2 mA/cm² above the band gap of 2.11 eV, of which a film 500 nm thick on a mirror, with no reflection at its front, absorbs 3.0 by direct transitions. With only the radiative loss of a perfect absorber with that gap, a film's efficiency would be 4.9%. That is as uncertain as the absorption near the edge.", "The shift exceeds the gap that it corrects, so the strength of the absorption near the edge is uncertain. Where that absorption is strong, the index is uncertain too, even at long wavelengths. In a magnet one shift for all transitions is crude, and those within an ion's own shell, which colour many such crystals, are missing.", "A weaker band lies below the main absorption, and the onset at 1 per μm may be either's.", "The remaining notes are on the crystal's structure and ground state.", "Without a U, the gap in r²SCAN of a compound with moments on an open d shell can be several times too narrow."]}, "run_times": {"this_property": ["HSE06 single point with band energies (24 atoms, 32 k-points, bands at 1 k-point, spin-polarised): 57 s on 16 vCPUs (AMD EPYC).", "r²SCAN single point with independent-particle optics (24 atoms, 120 k-points, 176 bands, k·p interpolation between the k-points, spin-polarised): 1.9 min on 16 vCPUs (AMD EPYC).", "r²SCAN single point with independent-particle optics (24 atoms, 120 k-points, 1 k-point for the optics, 52 empty bands, spin-polarised): 38 s on 16 vCPUs (AMD EPYC).", "Together these used 55 vCPU-minutes."]}}